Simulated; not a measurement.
{"formula": "C2H6K3O8P", "space_group": "P-1", "property": "relaxed structure and formation energy", "method": {"name": "r²SCAN+rVV10", "program": "dft", "known_error": "On molecular and organic crystals with hydrogen in our tests, none with a Hubbard U, it put 14 formation energies 0.1 eV per atom below their measured enthalpies, and made volumes 5% too small, on average. Its competing phases and elements may have used one too. Put on one zero, their energies agreed within 0.13 meV per atom in nine of ten, but about one magnetic run in fifty ended in another state."}, "notes": ["The hull is built from a list of measured and predicted phases of these elements, in the same method. Most of those were relaxed by a learned potential and then loosely by DFT, which in a few left the potential's cell as it was.", "The formation energy leaves out zero-point energy, which matters with so much hydrogen.", "An organic compound can lie far above the hull and still keep, since its bonds change only over high barriers.", "The groups are judged by their atoms' distances, and leave out bonds to metals.", "A label such as K1 counts that element's sites, in the structure's order.", "The formation energy is relative to bcc K, H₂ molecules, graphite, black P (measured enthalpies usually start from red P or else from white P, which lies higher) and O₂ molecules.", "Our list of phases has no other structure of this formula, so none was compared.", "The gap in r²SCAN+rVV10 is typically 20 to 30% too narrow, by our tests."], "structure": {"cell": {"a": 7.179, "b": 7.369, "c": 9.238, "alpha": 86.38, "beta": 79.73, "gamma": 81.03}, "sites": [["K", "2i", 0.0545, 0.1338, 0.1643], ["K", "2i", 0.2937, 0.4645, 0.7727], ["K", "2i", 0.4179, 0.9995, 0.794], ["H", "2i", 0.0565, 0.8789, 0.4227], ["H", "2i", 0.1119, 0.6383, 0.4291], ["H", "2i", 0.227, 0.3333, 0.325], ["H", "2i", 0.3093, 0.3494, 0.0725], ["H", "2i", 0.3467, 0.2299, 0.4411], ["H", "2i", 0.4735, 0.7219, 0.9885], ["C", "2i", 0.1734, 0.7653, 0.3967], ["C", "2i", 0.3234, 0.7744, 0.4926], ["P", "2i", 0.1282, 0.6881, 0.1341], ["O", "2i", 0.0673, 0.1957, 0.8472], ["O", "2i", 0.1205, 0.4867, 0.1806], ["O", "2i", 0.2475, 0.7164, 0.983], ["O", "2i", 0.2519, 0.768, 0.2436], ["O", "2i", 0.2593, 0.7916, 0.6275], ["O", "2i", 0.2658, 0.2127, 0.3689], ["O", "2i", 0.3941, 0.2532, 0.0132], ["O", "2i", 0.4973, 0.7589, 0.4339]], "relaxed_in": "r²SCAN+rVV10", "before_relaxation": {"source": "a measured one from the Crystallography Open Database", "space_group": "P-1", "cell": {"a": 7.296, "b": 7.451, "c": 9.333, "alpha": 87.77, "beta": 79.45, "gamma": 82.03}, "sites": [["K", "2i", 0.0539, 0.1408, 0.1637], ["K", "2i", 0.2923, 0.4653, 0.7752], ["K", "2i", 0.4146, 0.9993, 0.7902], ["H", "2i", 0.0842, 0.8734, 0.4257], ["H", "2i", 0.126, 0.6455, 0.4156], ["H", "2i", 0.252, 0.3444, 0.3248], ["H", "2i", 0.317, 0.3445, 0.0627], ["H", "2i", 0.3379, 0.2443, 0.4314], ["H", "2i", 0.491, 0.7365, 0.9928], ["C", "2i", 0.1716, 0.7703, 0.3963], ["C", "2i", 0.321, 0.7703, 0.4904], ["P", "2i", 0.1269, 0.6937, 0.1349], ["O", "2i", 0.065, 0.1957, 0.8439], ["O", "2i", 0.1222, 0.4956, 0.1758], ["O", "2i", 0.244, 0.7249, 0.9859], ["O", "2i", 0.2468, 0.7756, 0.244], ["O", "2i", 0.2583, 0.7818, 0.6248], ["O", "2i", 0.2722, 0.2304, 0.3657], ["O", "2i", 0.3966, 0.253, 0.0122], ["O", "2i", 0.491, 0.7564, 0.4316]]}}, "values": {"formation_energy_eV_per_atom": -1.537, "energy_above_hull_meV_per_atom": 66, "cohesive_energy_eV_per_atom": 4.46, "band_gap_eV": 5.41, "gap_is_direct": false, "least_direct_gap_eV": 5.42, "density_g_per_cm3": 2.14, "volume_Å3_per_atom": 11.87, "magnetic_order": "none", "covalent_groups_of_non_metals_per_formula_unit": {"C2H2O6P": 1, "H2O": 2}, "dimensions_of_bonding": 3, "is_polar": false, "nearest_neighbours_Å": {"H–O": 0.97, "H–C": 1.09, "C–O": 1.26, "P–O": 1.51, "K–O": 2.68}, "neighbours": {"K1 and K3": "8 O at 2.68 to 3.09 Å [more O from 3.56 Å]", "K2": "7 O (6 at 2.68 to 2.90 and 1 at 3.42 Å) [1 more O at 3.76 Å]", "H1 and H2": "1 C at 1.09 to 1.10 Å", "H3, H4 and H5": "1 O at 0.97 to 0.98 Å, facing 1 O at 1.75 to 1.88 Å (O–H···O 152 to 175°)", "H6": "1 O at 0.99 Å, facing 1 O at 1.64 Å (O–H···O 171°)", "C1": "2 H at 1.09 and 1.10 Å (106° apart), 1 O at 1.43 Å and 1 C at 1.52 Å (O–C–C 112°)", "C2": "2 O at 1.26 Å (126° apart) and 1 C at 1.52 Å", "P": "4 O at 1.51 to 1.65 Å", "O1": "1 P at 1.51 Å and 4 K at 2.68 to 2.92 Å", "O2": "1 P at 1.53 Å and 2 K at 2.73 and 2.90 Å", "O3": "1 P at 1.52 Å and 3 K (1 at 2.71, 1 at 2.81 and 1 at 2.91 Å)", "O4": "1 C at 1.43 Å, 1 P at 1.65 Å (C–O–P 116°) and 3 K (1 at 2.96, 1 at 3.09 and 1 at 3.42 Å)", "O5": "1 C at 1.26 Å and 3 K (1 at 2.68, 1 at 2.70 and 1 at 2.73 Å)", "O6": "2 H at 0.97 and 0.98 Å (107° apart) and 2 K at 2.77 and 2.80 Å (K–O–K 87°)", "O7": "2 H at 0.98 and 0.99 Å (106° apart) and 4 K at 2.77 to 2.85 Å", "O8": "1 C at 1.26 Å and 2 K at 2.68 and 2.72 Å"}, "shortest_distances_of_other_pairs_Å": {"K–P": 3.27, "K–C": 3.34, "K–K": 3.41}, "lowest_mixture_of_other_formulas": [{"formula": "K3PO4·7H2O", "space_group": "P2_1", "share_of_atoms": 0.461, "formation_energy_eV_per_atom": -1.471}, {"formula": "K2HPO4", "space_group": "Pna2_1", "share_of_atoms": 0.273, "formation_energy_eV_per_atom": -2.25}, {"formula": "KHCO3", "space_group": "P-1", "share_of_atoms": 0.096, "formation_energy_eV_per_atom": -1.664, "structure_is_from": "the Materials Project"}, {"formula": "K4(CO3)2·3H2O", "space_group": "C2/c", "share_of_atoms": 0.096, "formation_energy_eV_per_atom": -1.595, "structure_is_from": "the Materials Project"}, {"formula": "C", "share_of_atoms": 0.075}], "energy_above_that_mixture_meV_per_atom": 66}, "measured": ["Measured at an unlisted temperature: a = 7.296 Å, b = 7.451 Å, c = 9.333 Å, α = 87.77°, β = 79.45° and γ = 82.03° (Lis, Acta Crystallographica C, 1995; COD 2003482). The relaxed volume is 3.9% smaller. In the measured cell, the relaxed fractional coordinates put every atom but H within 0.15 Å of its measured place, and every H within 0.21 Å. A measured place of H is often rough, above all where it was found with X-rays, which hardly see H and put it too near the atom that it is bonded to.", "Measured: volume 12.35 Å³/atom (296 K, diffraction)."], "notes_on_the_results": {"notes": ["DFT reaches this structure both by itself and after a learned potential has taken the relaxation's first steps. No distortion of lower symmetry was looked for, except any that an order of spins or orbitals brings, so the crystal may be unstable against one.", "The relaxed crystal is itself among the listed phases, and the Materials Project or the COD lists a sample in its space group.", "No moments survive from a start with parallel spins.", "The band gap is indirect, from the zone-boundary point k = (0, 0, 0.5) to Γ. The least direct gap lies at Γ. Here k is in the reciprocal axes of the conventional cell."]}, "run_times": {"relaxation_and_ground_state": ["The learned potential PET-MAD, first guess at the structure, which DFT may not use (40 atoms): 18 s on 4 vCPUs (Intel Xeon).", "r²SCAN+rVV10 single point, 3 runs (40 atoms): from 12 s (24 k-points, spin-polarised) to 20 s (90 k-points) on 16 vCPUs (AMD EPYC), summing to 47 s.", "r²SCAN+rVV10 relaxation, 2 runs (40 atoms): 23 s (18 k-points, 11 steps) and 30 s (24 k-points, 13 steps) on 16 vCPUs (AMD EPYC).", "r²SCAN+rVV10 single point with band energies, 2 runs (40 atoms, 24 k-points): 13 s (bands at 22 k-points) and 20 s (bands at 91 k-points) on 16 vCPUs (AMD EPYC).", "Together these used 37 vCPU-minutes."]}}